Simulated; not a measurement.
{"subject": "Segregation of H to the coincidence interface of Ru(0001) with bcc Ta(110)", "series": ["Guests at the coincidence interface of Ru(0001) with bcc Ta(110), in which the guest changes", "H at the interfaces of Ru (hcp), in which the other material or the faces that meet changes"], "method": "Plane-wave PAW r²SCAN, at a cutoff of 510 eV, with no spin–orbit coupling, zero-point energy or entropy. The periodic cell has 124 sites and one guest for every 0.76 nm² of the interface, 8.1 Å from its images. Its size is fixed, and its second interface, whose atoms are held, is 15.1 Å away across the Ru. The learned potential PET-MAD proposed forms at the interface from 72 starts. r²SCAN relaxed 7 of those forms, mostly the likeliest to be lowest. The perfect crystal, in a cell of 96 sites, was searched likewise. The starts had the guest both on sites and in holes, and an atom that it replaces goes to the perfect crystal. A guest beside a vacancy wasn't tried, and a large one may lie lower there. Nor was it tried on the sites of the Ta or inside that, where it may lie lower. Relaxations ran to 0.015 eV/Å, looser than the program's default, on 5 k-points with a Gaussian smearing of 0.25 eV. Each energy is a single point on 31 k-points, at a smearing of 0.15 eV, with a search for lower electronic states, extrapolated to no smearing. In those the program solves a few k-points and interpolates to the rest, which isn't its default, and the search's trials take a coarser mesh. The other cells' meshes are about as dense. The other methods are such single points on r²SCAN's lowest structures, scaled to their own volume of Ru: PBEsol (480 eV, lengths × 0.9954) and RPBE (480 eV, lengths × 1.0116). Neighbours are an element's atoms up to 1.25 times as far as its nearest. A segregation energy is a form's energy less that of the guest's lowest form in the perfect crystal, so a negative one means that the interface binds it. Whether the guest would dissolve or precipitate isn't tested.", "known_errors": "In our tests on 6 cases at interfaces, twice the area moved the lowest segregation energy by 0.04 eV on average (8% of the mean size, and at most 0.11 eV), and the change in the work of separation by 0.07 eV on average (8% of the mean size, and at most 0.18 eV). Harder searches on other potentials found a form over 0.05 eV lower, in the bulk or at the interface, in none of 20 random cases, and on the faces in 4 of 20. None of those tests had a compound wire or SiO2. ", "lab_check": "Too few measurements could be compared to pass or fail our segregation energies at interfaces. Against the only one, a loosely measured enthalpy at Al's interface with Al₂O₃, r²SCAN bound the guest too weakly, by 57% of the measured size.", "clean_interface": {"method": "r²SCAN", "surface_cells_of_wire_and_partner": [6, 5], "angle_between_their_shortest_lattice_vectors_deg": 19.5, "wire_strain_percent": 0, "partner_principal_strains_percent": [0.2, -1.8], "wire_thickness_A": 15.1, "partner_thickness_A": 9.4, "wire_atoms_in_a_full_layer": 12, "wire_atoms_added_at_the_interface": 0, "wires_outer_layers": [{"atoms": 12, "spacing_from_the_partners_first_layer_A": 2.3}], "pairs_across_the_interface": {"Ru-Ta": {"shortest_A": 2.49, "within_3.79_A": {"pairs_per_nm2": 57.9, "mean_A": 3.06}}}, "work_of_separation_J_m2": 5.22, "work_of_parting_one_layer_within_the_wire_J_m2": 4.83, "found_by": "learned potentials' searches over translations and the number of the wire's atoms, with the lowest forms relaxed in r²SCAN. The orientation and termination were chosen, and the interface was kept sharp."}, "doubts": ["Some of these results are doubtful; see the notes after them."], "in_the_perfect_crystal": [{"form": "interstitial", "r²SCAN": {"nearest_site_of_the_clean_cell_A": 1.89, "guest_to_neighbours_A": {"Ru": [1.93, 1.93, 1.93, 1.93, 1.93, 1.93]}, "guest_Voronoi_volume_A3": 7.2, "largest_move_of_the_host_A": 0.04, "guest_Bader_charge_e": -0.23}}, {"form": "interstitial", "r²SCAN": {"nearest_site_of_the_clean_cell_A": 1.63, "guest_to_neighbours_A": {"Ru": [1.73, 1.73, 1.74, 1.74]}, "guest_Voronoi_volume_A3": 8.0, "largest_move_of_the_host_A": 0.1, "guest_Bader_charge_e": -0.28, "above_the_lowest_eV": 0.48}}], "at_the_interface": [{"form": "interstitial, 1.7 Å from the plane, towards the Ta", "such_places_per_nm2": 2.63, "r²SCAN": {"nearest_site_of_the_clean_cell_A": 1.85, "guest_to_neighbours_A": {"Ta": [1.92, 1.92, 1.93, 1.94]}, "guest_Voronoi_volume_A3": 10.3, "largest_move_of_the_host_A": 0.08, "guest_Bader_charge_e": -0.72, "segregation_energy_eV": -0.63}}, {"form": "interstitial, 1.8 Å from the plane, towards the Ta", "such_places_per_nm2": 2.63, "r²SCAN": {"nearest_site_of_the_clean_cell_A": 1.8, "guest_to_neighbours_A": {"Ta": [1.89, 1.89, 1.91, 1.92]}, "guest_Voronoi_volume_A3": 9.9, "largest_move_of_the_host_A": 0.09, "guest_Bader_charge_e": -0.72, "segregation_energy_eV": -0.52}}, {"form": "interstitial, on the plane", "such_places_per_nm2": 2.63, "r²SCAN": {"nearest_site_of_the_clean_cell_A": 1.77, "guest_to_neighbours_A": {"Ru": [1.89, 1.93, 2.3], "Ta": [2.05, 2.12, 2.15]}, "guest_Voronoi_volume_A3": 9.2, "largest_move_of_the_host_A": 0.12, "guest_Bader_charge_e": -0.41, "segregation_energy_eV": -0.29}}, {"form": "interstitial, on the plane", "such_places_per_nm2": 2.63, "r²SCAN": {"nearest_site_of_the_clean_cell_A": 1.77, "guest_to_neighbours_A": {"Ru": [1.86, 1.98, 2.13], "Ta": [2.03, 2.12, 2.17]}, "guest_Voronoi_volume_A3": 8.8, "largest_move_of_the_host_A": 0.09, "guest_Bader_charge_e": -0.41, "segregation_energy_eV": -0.28}}, {"form": "interstitial, 0.3 Å from the plane, towards the Ta", "such_places_per_nm2": 2.63, "r²SCAN": {"nearest_site_of_the_clean_cell_A": 1.69, "guest_to_neighbours_A": {"Ru": [1.82], "Ta": [1.97, 1.97, 2.01]}, "guest_Voronoi_volume_A3": 9.6, "largest_move_of_the_host_A": 0.14, "guest_Bader_charge_e": -0.5, "segregation_energy_eV": -0.23}}, {"form": "interstitial, 0.5 Å from the plane, towards the Ta", "such_places_per_nm2": 2.63, "r²SCAN": {"nearest_site_of_the_clean_cell_A": 1.67, "guest_to_neighbours_A": {"Ru": [1.77], "Ta": [1.9, 1.92, 1.94]}, "guest_Voronoi_volume_A3": 9.5, "largest_move_of_the_host_A": 0.1, "guest_Bader_charge_e": -0.56, "segregation_energy_eV": -0.21}}], "lowest_form": {"segregation_energy_eV": {"r²SCAN": -0.63, "PBEsol": -0.52, "RPBE": -0.54}, "agreement": "The methods agree on the sign. In r²SCAN, PBEsol and RPBE the interface binds the guest. They span 0.11 eV, or 17% of the largest."}, "cohesion": {"method": "The cell is parted between its two materials by 13 Å of vacuum, with a dipole correction, and relaxed. The change in the work of separation is the guest's energy on the faces less that in its lowest form at the interface (Rice and Wang's measure), so a positive one strengthens it and a negative one embrittles it. This is ideal brittle parting, with no plasticity, and it matters only as far as the guest gathers there. r²SCAN relaxed 3 of the potential's forms on the faces. The two materials stay joined at the cell's second interface.", "lab_check": "This sort missed its lab check, of the sign of a guest's effect on adhesion. With the guest in the lowest form that counted on either face, r²SCAN (in some cases r²SCAN+rVV10) had the right sign in 12 of 13 cases where it lowers a measured adhesion, and in 6 of 11 where it raises one (3 of 11 before we found values on oxides' faces unsound, and stopped counting them). With the guest kept on the wire's face those were 9 of 13 and 9 of 11. Most of the measurements are loose, and a bare face can be far more reactive than a real one.", "doubts": ["Some of these results are doubtful; see the notes after them."], "with_the_guest_on_the_face_of_the_wire": {"form": "added, 1.1 Å beyond the outermost plane of the face of Ru", "r²SCAN": {"guest_to_neighbours_A": {"Ru": [1.9, 1.9, 1.9]}, "largest_move_of_the_host_A": 0.02, "guest_Bader_charge_e": -0.29, "change_in_work_function_eV": 0.01, "segregation_energy_eV": -0.95}, "change_in_work_of_separation_eV_per_guest": {"r²SCAN": -0.32, "PBEsol": -0.39, "RPBE": -0.34}, "at_this_coverage": {"r²SCAN": {"J_m2": -0.07, "percent_of_the_clean_work": -1.3}}, "agreement": "The methods agree on the sign. In r²SCAN, PBEsol and RPBE it lowers the work of this parting, which isn't the easiest. They span 0.07 eV, or 18% of the largest."}, "with_the_guest_on_the_face_of_the_other_material": {"form": "added, 1.1 Å beyond the outermost plane of the face of Ta", "r²SCAN": {"guest_to_neighbours_A": {"Ta": [2.01, 2.05, 2.05]}, "largest_move_of_the_host_A": 0.05, "guest_Bader_charge_e": -0.61, "change_in_work_function_eV": -0.05, "segregation_energy_eV": -1.38}, "change_in_work_of_separation_eV_per_guest": {"r²SCAN": -0.75, "PBEsol": -0.68, "RPBE": -0.72}, "at_this_coverage": {"r²SCAN": {"J_m2": -0.16, "percent_of_the_clean_work": -3.0}}, "agreement": "The methods agree on the sign. In r²SCAN, PBEsol and RPBE it lowers the work of separation of the interface. They span 0.07 eV, or 9% of the largest."}, "notes_on_the_results": {"doubts": ["The clean Ru parts more easily within itself, so this isn't where the joint would break, and its own atoms may also gain by staying on the other face."]}}, "structure": {"about": "The lowest form at the interface, relaxed in r²SCAN, in Å, from the guest outwards. The interface is normal to z.", "cell": [[-4.056, 7.026, 0.0], [-6.76, -7.026, 0.0], [-0.544, -0.341, 24.447]], "atoms": "H 0.00 0.00 0.00; Ta 0.85 1.61 -0.60; Ta -0.21 -0.50 1.84; Ta 1.31 -1.28 -0.63; Ta -1.82 0.25 -0.62; Ta -1.14 -2.60 -0.62; Ta 2.24 0.93 1.79; Ta -0.72 2.32 1.80; Ru -1.04 -0.31 -2.92; Ru 1.59 -0.17 -2.91; Ru 0.11 2.18 -2.91; Ta -2.62 -1.90 1.77; Ta 3.64 0.26 -0.58; Ta 0.34 -3.29 1.77; Ta -3.18 0.92 1.77; Ta -2.16 3.02 -0.59; Ta 2.79 -1.90 1.77; Ru 0.23 -2.65 -2.89; Ta -4.16 -1.24 -0.61; Ru -2.56 2.05 -2.91; Ta -1.69 0.20 4.12; Ta 1.69 3.74 1.77; Ta 1.28 -1.19 4.13; Ta 0.73 1.63 4.12; Ta 0.21 4.44 -0.61; Ta 3.25 3.06 -0.59; Ru 2.84 2.05 -2.90; Ru -2.55 -2.53 -2.89; Ru 2.85 -2.53 -2.89; Ru -3.82 -0.17 -2.91; Ta -1.13 -2.61 4.10; Ru 0.20 0.55 -5.05; Ru 4.38 -0.31 -2.89; Ta -2.07 -4.71 1.79; Ru -1.16 -1.81 -5.04; Ru 1.58 4.38 -2.89; Ta -0.55 -5.46 -0.59; Ta 3.73 0.20 4.11; Ru 1.54 -1.78 -5.04; Ta -2.23 3.02 4.11; Ru -2.48 0.53 -5.06; Ru -1.24 -4.84 -2.90; Ru 2.93 0.53 -5.05; Ru -1.19 2.90 -5.04; Ta -4.13 -1.18 4.11; Ru 1.53 2.88 -5.04; Ta 3.18 3.03 4.11; Ta 0.22 4.42 4.09; Ta -0.23 -0.48 6.49; Ru 0.18 -4.15 -5.04; Ru -3.87 -1.78 -5.03; Ta -0.62 -5.40 4.11; Ta 1.14 6.54 1.78; Ta 2.19 0.85 6.47; Ta -0.82 2.36 6.47; Ru -2.54 -4.13 -5.04; Ta -2.59 -1.89 6.49; Ru -1.15 -0.24 -7.15; Ru 0.20 5.22 -5.03; Ta 0.41 -3.34 6.44; Ta -3.22 0.85 6.47; Ru 1.55 -0.24 -7.14; Ta 2.82 -1.89 6.49; Ru 0.19 2.11 -7.15; Ru 0.20 -2.58 -7.14; Ta 1.77 3.68 6.44; Ru -2.51 2.10 -7.15; Ru 2.90 2.10 -7.15; Ru -2.51 -2.58 -7.14; Ru -3.86 -0.24 -7.14; Ru 2.90 -2.57 -7.14; Ta -2.18 -4.66 6.47; Ru -1.15 -6.47 -5.04; Ru 4.26 -0.24 -7.15; Ru 1.55 4.45 -7.14; Ru -1.17 -4.91 -7.15; Ru 1.06 -0.63 8.75; Ru -1.72 -0.52 8.77; Ru -0.24 1.70 8.80; Ru -0.44 -2.86 8.74; Ta 1.12 6.55 6.49; Ru 2.41 1.85 8.78; Ru 0.20 0.54 -9.29; Ru -3.00 1.85 8.78; Ru -1.16 -1.80 -9.28; Ru 3.69 -0.52 8.77; Ru 2.32 -2.97 8.78; Ru 1.55 -1.80 -9.28; Ru -2.51 0.54 -9.29; Ru 0.91 4.16 8.74; Ru 2.90 0.54 -9.29; Ru -3.09 -2.97 8.78; Ru -1.16 2.89 -9.29; Ru -4.35 -0.63 8.75; Ru 1.55 2.89 -9.29; Ru 0.20 -4.14 -9.29; Ru -3.86 -1.80 -9.28; Ru -1.59 -5.33 8.80; Ru -2.51 -4.14 -9.29; Ru 0.20 5.23 -9.28; Ru -0.33 0.19 10.91; Ru 0.99 -2.15 10.90; Ru 2.36 0.22 10.91; Ru -1.72 -2.13 10.91; Ru 1.02 2.56 10.92; Ru -3.05 0.22 10.91; Ru -1.67 2.54 10.93; Ru -1.15 -6.48 -9.29; Ru -1.15 -0.23 -11.43; Ru 1.56 -0.24 -11.43; Ru 0.21 2.10 -11.42; Ru 0.19 -2.57 -11.43; Ru -0.34 -4.47 10.92; Ru -2.50 2.11 -11.43; Ru -4.41 -2.15 10.90; Ru -0.37 4.90 10.91; Ru 2.91 2.11 -11.43; Ru -2.51 -2.58 -11.43; Ru -3.85 -0.24 -11.43; Ru 2.90 -2.58 -11.43; Ru -3.02 -4.49 10.93; Ru 4.25 -0.23 -11.43; Ru 1.55 4.46 -11.43; Ru -1.14 -4.93 -11.42; Ru -1.69 -6.84 10.91"}, "notes_on_the_results": {"doubts": ["In its lowest form at the interface the guest has slipped into or just under the first layer of the Ta, and deeper places there may be lower still."]}, "run_times": ["relaxations with the learned potential PET-MAD, which propose the guest's sites, 3 runs (96 to 124 atoms): 67 to 167 s each on 16 vCPUs (AMD EPYC).", "r²SCAN relaxation, 13 runs (96 to 125 atoms): 80 to 726 s each on 8 vCPUs (AMD EPYC, Intel Xeon).", "r²SCAN single point, with a search for lower electronic states, in the DFT code, 3 runs (96 to 97 atoms): 664 to 956 s each on 8 vCPUs (AMD EPYC).", "PBEsol stresses of the perfect crystal, for its lattice, in the DFT code (2 atoms): 13 s on 16 vCPUs (AMD EPYC).", "PBEsol single point, with a search for lower electronic states, in the DFT code, 2 runs (96 to 97 atoms): 562 to 578 s each on 8 vCPUs (AMD EPYC).", "RPBE stresses of the perfect crystal, for its lattice, in the DFT code (2 atoms): 13 s on 16 vCPUs (AMD EPYC).", "RPBE single point, with a search for lower electronic states, in the DFT code, 2 runs (96 to 97 atoms): 537 to 588 s each on 8 vCPUs (AMD EPYC, Intel Xeon).", "r²SCAN single point, with a search for lower electronic states, in the DFT code, 10 runs (124 to 125 atoms): 804 to 5,841 s each on 16 vCPUs (AMD EPYC, Intel Xeon).", "PBEsol single point, with a search for lower electronic states, in the DFT code (125 atoms): 40 s on one H100.", "PBEsol single point, with a search for lower electronic states, in the DFT code (124 atoms): 25 s on one H200.", "RPBE single point, with a search for lower electronic states, in the DFT code (125 atoms): 34 s on one H100.", "RPBE single point, with a search for lower electronic states, in the DFT code (124 atoms): 27 s on one H200.", "r²SCAN relaxation (124 atoms): 16 s on one H200.", "r²SCAN relaxation, 4 runs (124 to 125 atoms): 527 to 1,699 s each on 16 vCPUs (AMD EPYC, Intel Xeon, Intel Xeon 6975P-C).", "PBEsol single point, with a search for lower electronic states, in the DFT code, 3 runs (124 to 125 atoms): 1,575 to 2,491 s each on 16 vCPUs (Intel Xeon).", "RPBE single point, with a search for lower electronic states, in the DFT code, 3 runs (124 to 125 atoms): 2,468 to 2,789 s each on 16 vCPUs (Intel Xeon)."]}